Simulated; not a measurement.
{"property": "capture of carriers at a defect's level", "host": "α-quartz SiO₂", "formula": "SiO2", "space_group": "P3_221", "defect": "As on a site of Si", "symbol": "As_Si", "level": "(+1/0)", "series": ["Capture at the levels of As_Si in α-quartz SiO₂", "Capture at the (+1/0) level of As_Si in α-quartz SiO₂, alone and with a neighbouring defect", "Capture at the (+1/0) level of defects on a site of Si in α-quartz SiO₂", "Capture at the (+1/0) level of As on a cation's site, in several hosts"], "method": "Every value is calculated by DFT, and not measured, in our plane-wave PAW DFT code. Each is under its method's name: the screened hybrid HSE06; DD-r²SCAN, which is r²SCAN with a share of 1/ε∞ = 0.417 of unscreened exact exchange; the middle-range hybrid HISS; or plain r²SCAN, whose gap is too narrow. The cell has 144 sites, on r²SCAN's lattice, with one mean-value k-point and smooth cutoffs centred on 510 eV (HSE06 and HISS) and 540 eV (DD-r²SCAN and r²SCAN). Each charge's start came from a search of many sites, shapes and spins in r²SCAN and HSE06, on an earlier build. HSE06 relaxed those starts. To find two states that a downhill path joins, one charge's structure is then given the other charge and relaxed. Each method relaxed both states at those spins, and followed each along the line through the minima, with closed shells kept unpolarised. Lower electronic states were searched for at both minima's structures, and not at the other points. The points take a looser SCF tolerance than the default, which moved a test's energy by under 0.2 meV. Where the carrier leaves its orbital on the defect, the difference of the two curves is extended as a straight line. Levels have Kumagai and Oba's correction (Phys. Rev. B 89, 195205), and count from that method's own band edges. The ions beyond the cell are added, as a second vibration that a point charge displaces, to the relaxation energies, Huang–Rhys factors, light, barriers and cross-sections. Cross-sections follow Alkauskas, Yan and Van de Walle (Phys. Rev. B 90, 075202), on each method's anharmonic curves. All take HSE06's electron–phonon coupling with the bands within 26 meV of the edge, uncorrected for the cell's charge, and a point charge's Sommerfeld factor at HSE06's harmonic mean mass. That analysis is by our own code. There is no spin–orbit coupling, dispersion term, vibrational entropy or narrowing of the gap by vibrations.", "lab_check": {"result": "This kind missed most of the marks that were set before it was compared with measurements. Only its levels passed. The figures are HSE06's, mostly for Si, Ge and GaN, and no gate oxide or silicon nitride was checked.", "levels": "Passed in HSE06 and DD-r²SCAN, and missed in the other two. 55 of 57 were found, and missed by 0.13 eV on average (10% of the gap), and by up to 0.67. DD-r²SCAN's missed by 0.13, HISS's by 0.18 and r²SCAN's by 0.28. Differences within a host missed by 0.14 eV, which is 90% of their mean size, though those over 0.2 eV had the right sign in 93% of pairs. The only three in oxides (Ga₂O₃ and ZnO) were all about 0.4 eV too shallow (34 to 71% of their depth). HSE06's gaps of GaN and AlN are 8% too narrow, and the other hybrids' 5 to 16% too wide. Oxides' gaps may be further off.", "relaxation_energies": "Missed. 20 were too large by 0.17 eV on average (53% of the measured mean), as an offset and not a factor, and the other hybrids' were larger still. In GaN about 0.07 eV of that comes from how the measured ones are defined. Changes within a host were good to 28%, and those over 0.1 eV had the right sign in 96% of pairs. Ten phonon energies were 37% too low, largely as they leave out the ions beyond the cell.", "light": "Missed. All 16 energies were too low, by 0.45 eV on average (17%; DD-r²SCAN's missed by 12% and HISS's by 11%) and by up to 1.3 in ZnO, though changes over 0.2 eV within a host all had the right sign. Ten widths in GaN were within 11% on average, but their order was unreliable.", "cross_sections": "Missed badly. 30 of 44 got a value. The 16 that release under three times their relaxation energy were off by a median factor of 10, and by up to 10⁵. The other 14 were off by a median factor of about 6,000, and by up to 10¹⁰ or more, nearly all too low, as were all 7 at attractive centres.", "barriers": "Missed. The cross-sections' own had a value for only 11, which missed by 0.02 eV on average, or as much as their size. Of the 16 classical barriers on the curves, 8 were under 0.1 eV, and the rest were 0.12 to 2.3 eV. So a high barrier or a small cross-section here doesn't show that the real capture is slow."}, "known_error": "A random sample, of 69 levels of 25 defects, was repeated in HSE06 in a cell about twice as large, at one k-point. In gaps over 2 eV the levels moved by 0.3% of the gap on average, the relaxation energies by 1.5% of their mean and the barriers by 5% of theirs. In narrower gaps those were 1.3%, 7% and 27%, the last mostly in a few cases. Cross-sections typically moved under twofold, but at worst by over 10⁵ (in Ge). By the later, fuller set of those repeats, about one in nine distances between the minima, and one in seven Huang–Rhys factors, moved by 10% or more. Searching 26 crossings in all coordinates changed their barriers by about 20% of their mean, and lowered 5 by over 0.1 eV. In a small cell, VASP's HSE06 repeated 172 sums of the two relaxation energies to 0.3% of their mean in the wider gaps, and to 0.5% in the narrower. In one more it ended in another electronic state, and was 55% higher. A barrier that rests on an extended curve is rough. Searching 61 defects again, with three times the random moves, found a lower state at 7 of their 183 stable charges (4%).", "definitions": "Q is the mass-weighted distance along the straight line from the higher charge's minimum (x = 0) to the lower's (x = 1). A charge's relaxation energy is its energy at the other's structure above its own minimum. Its phonon energy is from the cell's curvature along Q about that minimum, and its Huang–Rhys factor counts the phonons in its relaxation. A barrier on the curves is the least classical energy at which the two states meet, with the carrier at its band's edge. Tunnelling or a crossing off the line can make a real activation energy far lower, and a repulsive centre's field adds to it. Marcus's is (released − λ)²/4λ, for the mean relaxation energy λ, where the two are within twofold. A capture is inverted if it releases more than the final charge's relaxation energy. Light's energies are vertical ones, between the level and that band's edge. They're given where they lie in the gap and both charges keep the carrier on the defect, and don't show that it glows. A width is at half height, for a Gaussian. It takes one vibration along the line for all those in the cell, and so is narrower than they would give wherever soft and stiff ones both take part. A cross-section is for direct capture by many phonons alone, into one final structure, and is the coefficient over √(3kT/m), with the density-of-states mass. It leaves out capture through excited or hydrogen-like states, other vibrations, Auger capture and light, so a real one can be far larger. The carrier is taken to be in its band, though many oxides trap holes by themselves. A host's atom between the sites, with an empty site beside it, has sometimes just swung aside by about 1 Å, with its bonds whole. A small v is a vacancy.", "notes_with_values_in_HSE06_unless_they_name_another_method": ["Some of these results are doubtful; see the notes after them."], "band_gap_eV": {"HSE06": 7.82, "DD-r²SCAN": 10.58, "HISS": 8.97, "r²SCAN": 6.61}, "level_above_valence_band_eV": {"HSE06": 4.47, "DD-r²SCAN": 6.29, "HISS": 5.35, "r²SCAN": 3.41}, "distance_between_the_minima_u½Å": {"HSE06": 5.18, "DD-r²SCAN": 5.4, "HISS": 5.35, "r²SCAN": 5.16}, "longest_move_of_an_atom_Å": {"HSE06": 0.56, "DD-r²SCAN": 0.57, "HISS": 0.56, "r²SCAN": 0.56}, "part_of_each_relaxation_energy_from_ions_beyond_the_cell_eV": 0.33, "states": [{"charge": 1, "net_spin_μB": 0, "relaxation_energy_eV": {"HSE06": 2.85, "DD-r²SCAN": 3.22, "HISS": 3.16, "r²SCAN": 2.64}, "phonon_energy_meV": {"HSE06": 31, "DD-r²SCAN": 32, "HISS": 31, "r²SCAN": 30}, "Huang_Rhys_factor": {"HSE06": 85.0, "DD-r²SCAN": 94.0, "HISS": 93.0, "r²SCAN": 79.0}}, {"charge": 0, "net_spin_μB": 1, "structure_in_HSE06": "One As lies on a 4-fold site of Si, with 4 O at 1.73 to 1.82 Å.", "relaxation_energy_eV": {"HSE06": 2.39, "DD-r²SCAN": 2.89, "HISS": 2.75, "r²SCAN": 2.31}, "phonon_energy_meV": {"HSE06": 35, "DD-r²SCAN": 36, "HISS": 36, "r²SCAN": 34}, "Huang_Rhys_factor": {"HSE06": 62.0, "DD-r²SCAN": 73.0, "HISS": 70.0, "r²SCAN": 61.0}}], "electron_capture": {"reaction": "As_Si(+1) + e⁻ → As_Si(0)", "centre": "attractive", "energy_released_eV": {"HSE06": 3.36, "DD-r²SCAN": 4.29, "HISS": 3.62, "r²SCAN": 3.19}, "barrier_on_the_curves_eV": {"HSE06": "not found, as the level stops moving", "DD-r²SCAN": "not found, as the level stops moving", "HISS": "not found, as the level stops moving", "r²SCAN": "not found, as the level stops moving"}, "Marcus's_barrier_eV": {"HSE06": 0.05, "DD-r²SCAN": 0.13, "HISS": 0.04, "r²SCAN": 0.05}, "emitted_light_eV": {"HSE06": 0.97, "DD-r²SCAN": 1.4, "HISS": 0.87, "r²SCAN": 0.89}, "its_width_at_0_K_eV": {"HSE06": 0.51, "r²SCAN": 0.51}, "absorbed_light_that_frees_the_carrier_eV": {"HSE06": 6.21, "DD-r²SCAN": 7.51, "HISS": 6.78, "r²SCAN": 5.83}, "no_cross_section": "The curves give none."}, "hole_capture": {"reaction": "As_Si(0) + h⁺ → As_Si(+1)", "centre": "neutral", "energy_released_eV": {"HSE06": 4.47, "DD-r²SCAN": 6.29, "HISS": 5.35, "r²SCAN": 3.41}, "Marcus's_barrier_eV": {"HSE06": 0.33, "DD-r²SCAN": 0.85, "HISS": 0.49, "r²SCAN": 0.09}, "emitted_light_eV": {"HSE06": 1.62, "DD-r²SCAN": 3.07, "HISS": 2.2, "r²SCAN": 0.78}, "its_width_at_0_K_eV": {"HSE06": 0.71, "DD-r²SCAN": 0.75, "HISS": 0.75}, "absorbed_light_that_frees_the_carrier_eV": {"HSE06": 6.85, "DD-r²SCAN": 9.18, "HISS": 8.1, "r²SCAN": 5.72}, "direct_multiphonon_cross_section_at_300_K_cm²": {"HSE06": 2.4e-20, "DD-r²SCAN": "under 1e-24", "HISS": 8.3e-23, "r²SCAN": 1.5e-17}, "in_HSE06": {"coupling_eV_per_u½Å": 0.0014, "coupling_taken_at": "As_Si(+1)", "Sommerfeld_factor_at_300_K": 1.0, "coefficient_at_300_K_cm³_per_s": 1.4e-13, "cross_section_cm²": {"150 K": 9.3e-21, "450 K": 7e-20}, "its_activation_energy_near_300_K_eV": 0.06}}, "agreement_between_methods": {"the_level_lies": {"in the gap's upper half": "HSE06, DD-r²SCAN, HISS and r²SCAN"}, "the_electron's_capture_is": {"inverted": "HSE06, DD-r²SCAN, HISS and r²SCAN"}, "the_hole's_capture_is": {"inverted": "HSE06, DD-r²SCAN, HISS and r²SCAN"}, "range_of_λ_among_the_hybrids_as_percent_of_its_mean": 15}, "atoms_in_HSE06": {"orbital_that_takes_the_carrier": "By Löwdin's projections at x = 0.4 and one k-point, which can make like atoms differ, it has 44% on As1 (mostly s), 15% on O3 (mostly p), 15% on O4 (mostly p), 5% on O1 (mostly p) and 5% on O2 (mostly p), and 1% on the half of the atoms that is furthest from the defect.", "bonds_and_near_distances_that_change_most_Å_from_+1_to_0": ["O3–O4 2.71 → 3.56", "O3–As1 1.668 → 1.823", "O4–As1 1.668 → 1.820", "O1–As1 1.662 → 1.733", "O2–As1 1.662 → 1.732", "Si2–O4 1.671 → 1.618", "Si1–O3 1.671 → 1.618"], "columns": "atom | place at x = 0, in Å from the defect's middle | move to x = 1, in Å | moments at x = 0 and 1, in μB | Bader charges likewise", "nearest_atoms": ["As1 | 0.00 0.00 0.00 | -0.13 -0.21 0.01 | 0.00 0.39 | 3.07 2.40", "O1 | -0.52 1.45 -0.62 | -0.07 -0.09 0.07 | 0.00 0.04 | -1.40 -1.45", "O2 | 1.52 0.28 0.61 | -0.07 -0.08 -0.03 | 0.00 0.04 | -1.40 -1.45", "O3 | -0.99 -0.55 1.22 | 0.04 0.34 0.42 | 0.00 0.22 | -1.40 -1.41", "O4 | 0.02 -1.14 -1.22 | 0.29 0.25 -0.40 | 0.00 0.22 | -1.40 -1.41", "Si1 | -2.51 -0.24 1.84 | -0.02 0.12 0.12 | 0.00 0.02 | 3.35 3.33", "Si2 | 1.05 -2.30 -1.83 | 0.08 0.06 -0.12 | 0.00 0.02 | 3.35 3.33"]}, "curves_in_HSE06": {"columns": "x | Q in u½Å | the cell's energy in eV above its own minimum, of As_Si(+1) | of As_Si(0). Brackets mark a point that the curve leaves out, as one charge's electrons are changing their state there or before it, and a dash one that wasn't obtained.", "points": ["-0.79 | -4.11 | 2.643 | 4.446", "-0.61 | -3.17 | 1.437 | 3.447", "-0.42 | -2.19 | 0.632 | 2.790", "-0.23 | -1.17 | 0.165 | 2.375", "0.00 | 0.00 | 0.000 | 2.056", "0.20 | 1.04 | 0.113 | 1.695", "0.40 | 2.07 | 0.433 | 1.159", "0.60 | 3.11 | 0.946 | 0.581", "0.80 | 4.14 | 1.644 | 0.155", "1.00 | 5.18 | 2.517 | 0.000", "1.19 | 6.17 | 3.502 | 0.146", "1.39 | 7.20 | 4.637 | 0.590", "1.61 | 8.32 | 5.961 | 1.377", "1.85 | 9.59 | (7.482) | 2.564"]}, "host_crystal": {"primitive_cell_Å": ["4.9192 0.0000 0.0000", "-2.4596 4.2602 0.0000", "0.0000 0.0000 5.4160"], "supercell_matrix": [[-2, 1, 0], [-2, -3, 0], [2, 1, 2]], "nearest_image_Å": 13, "means_over_directions_in_r²SCAN": {"optical_permittivity": 2.4, "static_permittivity": 4.5, "mean_longitudinal_optical_phonon_meV": 124}, "masses_of_one_band_and_valley_in_HSE06": {"electron": {"density_of_states": 0.49, "harmonic_mean": 0.49}, "hole": {"density_of_states": 4.2, "harmonic_mean": 3.0}}}, "notes_on_the_results": {"notes_with_values_in_HSE06_unless_they_name_another_method": ["As_Si(0) is never the lowest charge (a negative U), by at least 0.07 eV: +1 and -1 are equal at 4.40 eV from the valence band's edge.", "In HSE06, DD-r²SCAN, HISS and r²SCAN the level stops moving along the line before it reaches the conduction band. An excited state, which an extended curve may follow, or other motions could still take it there, so this doesn't show that electrons are captured slowly.", "A level that involves a strongly relaxed state can depend on the cell. "]}, "run_times": ["HSE06 relaxation and search for lower electronic states in our DFT code, 3 runs (144 atoms): 17 to 18 s each on one H100.", "HSE06 in our DFT code: both charges' relaxations, the points of both curves, and the searches for lower electronic states (144 atoms): 123 s on one H100.", "HSE06 relaxation of the perfect supercell, and band edges in the primitive cell, in our DFT code (144 atoms): 15 s on one H200.", "HSE06 electron–phonon couplings with the band edges in our DFT code (144 atoms): 110 s on one H100.", "DD-r²SCAN in our DFT code: both charges' relaxations, the points of both curves, and the searches for lower electronic states (144 atoms): 179 s on one H100.", "DD-r²SCAN relaxation of the perfect supercell, and band edges in the primitive cell, in our DFT code (144 atoms): 14 s on one H200.", "HISS in our DFT code: both charges' relaxations, the points of both curves, and the searches for lower electronic states (144 atoms): 165 s on one H100.", "HISS relaxation of the perfect supercell, and band edges in the primitive cell, in our DFT code (144 atoms): 24 s on one H200.", "r²SCAN in our DFT code: both charges' relaxations, the points of both curves, and the searches for lower electronic states (144 atoms): 784 s on 32 vCPUs (AMD EPYC 9755).", "r²SCAN relaxation of the perfect supercell, and band edges in the primitive cell, in our DFT code (144 atoms): 10 s on 32 vCPUs (AMD EPYC)."]}